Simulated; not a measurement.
{"formula": "Ti2Fe2Ir2ZnAl", "space_group": "P-4m2", "property": "Mössbauer parameters", "of": {"nucleus": "193Ir"}, "method": {"name": "r²SCAN", "program": "dft", "known_error": "These runs use the DFT code's usual PAW data, as the ground state did."}, "notes": ["The hyperfine field rests on the calculated magnetic order, leaves out its orbital and dipolar parts, which can be as large, and isn't given as a value. It has hardly been tested at this nucleus, and may be several times off.", "Spin–orbit coupling is left out, which can move the gradients at and beside Ir. In our tests it moved some heavy elements' by next to nothing, and Bi's in Bi₂Se₃ by over half.", "The gradients are those of the magnetic state, whose order, uneven filling of the orbitals or slight distortion can give a site a gradient or an asymmetry that the structure's symmetry forbids.", "A range runs over a site's atoms, which the magnetic state makes differ.", "The remaining notes are on the crystal's structure and ground state.", "r²SCAN puts the magnetic metals Cr, Fe and Co too low in energy beside many of their compounds, so one that has been made can seem unstable, most of all where that element is among its competing phases.", "r²SCAN can give a metal moments that are too large, or that the real one lacks, and can choose the wrong order."], "caution": "The crystal's structure or ground state is in some doubt; see the notes after the results.", "values": {"sites": {"Ir": {"isomer_shift_mm_per_s": 0.98, "quadrupole_splitting_mm_per_s": {"from": 0.3, "to": 0.47}, "Vzz_1e21_V_per_m2": {"from": 1.84, "to": 2.88}, "asymmetry": {"from": 0.58, "to": 0.59}, "Vzz_axis": "at right angles to c", "contact_hyperfine_field_T": null}}}, "structure": {"cell": {"a": 4.256, "c": 5.922}, "sites": [["Ti", "1a", 0, 0, 0], ["Ti", "1c", 0.5, 0.5, 0.5], ["Fe", "2g", 0, 0.5, 0.2487], ["Ir", "2g", 0, 0.5, 0.7434], ["Zn", "1b", 0.5, 0.5, 0], ["Al", "1d", 0, 0, 0.5]], "relaxed_in": "r²SCAN", "starting_structure": "a calculated one from the Open Quantum Materials Database"}, "ground_state": {"method": "r²SCAN", "program": "dft", "energy_above_hull_meV_per_atom": 79, "magnetic_order": "ferrimagnetic"}, "notes_on_the_results": {"notes": ["The parameters are for atoms at rest. Velocities are for the γ ray of 73 keV. The splitting has the sign of eQVzz, for the ground level's tabulated quadrupole moment Q of +751 mb (Stone, IAEA, INDC(NDS)-0833, 2021).", "At Ir the calculation gives a contact hyperfine field of +0.3 to +5.8 T, counted as positive along the crystal's net spin moment.", "By Löwdin's projections in the DFT code, Ir's d orbitals hold 8.12 electrons, and dxy + dx²−y² − (dxz + dyz)/2 − dz² is −0.03, with z along the axis of Vzz. These counts move charge from anions to cations, so they compare only between sites with like neighbours, and to about 0.03 electron. A positive imbalance makes Vzz more positive, but uneven p orbitals, which aren't counted, often outweigh it.", "The isomer shift is against Ir metal, from the density at the nucleus by a straight line that is fitted to the measured shifts of 7 sites. So few sites make the known error itself unsure, and five of them are complex ions, which we calculated in salts of our own choice.", "The remaining notes are on the crystal's structure and ground state.", "In its magnetic order, a distortion shifts atoms by up to 0.07 Å, which is averaged out in the structure that is given."]}, "run_times": {"this_property": ["r²SCAN single point with electric field gradients (16 atoms, 864 k-points, spin-polarised): 4.4 min on 16 vCPUs (Intel Xeon).", "r²SCAN single point with electric field gradients on a coarser k-mesh as a check (16 atoms, 432 k-points, spin-polarised): 2.7 min on 16 vCPUs (Intel Xeon).", "r²SCAN single point (16 atoms, 432 k-points, spin-polarised): 2.5 min on 16 vCPUs (AMD EPYC).", "Together these used 2.5 vCPU-hours."]}}